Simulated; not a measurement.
{"material": "amorphous SiO₂/largely crystalline HfO₂ with an oxide layer of 50% Dy and 50% Sr", "family": "dipole layers between amorphous silica and largely crystalline hafnia", "design": {"dopant": "Dy", "codopant": "Sr", "share": 50}, "added_cations_1e14_per_cm2": {"Dy": 3.63, "Sr": 3.63}, "method": "Learned potentials made this structure. NEP89 quenched the two films, and PET-MAD relaxed them, and then, with every mass set to 25 u, melted the middle of the stack at 5000 K, held it at 3200 K for 4.5 ps, cooled it to 1400 K in 9 ps and then to 100 K, and relaxed it. r²SCAN in our DFT code at 500 eV (PAW, Γ point, dipole correction) then relaxed it for up to 12 steps, towards 0.12 eV/Å. Atoms tagged 0 stayed where the potentials put them, and those tagged 2 moved as one body. The undoped stacks' and crystalline oxides' values were calculated beforehand in our DFT code, with the same PAW files. A threshold shift is the vacuum step of a blank, which is the same stack with a layer of HfO₂, less this stack's. The learned potential is poor for open 4f shells, so it melted Y in place of Dy, and only the DFT relaxation tells the two apart. There Dy is trivalent, with its 4f electrons held in the core, so their levels are left out of the gap.", "check_against_measurements": "This method missed its check: for six elements, differences between mean shifts were 0.32 V off, where 0.25 was allowed and predicting no change gives 0.44. That supports a large change's direction, and not its size. The other quantities are unchecked. Measured with Dy alone, in other stacks: about −0.25 V from a 1 nm cap, of which an unknown share reached the interface (Van Elshocht et al., Journal of Vacuum Science and Technology B 27, 209, 2009). Measured with Sr alone, in other stacks: the most negative of five caps of unknown dose (Kirsch et al., Applied Physics Letters, 2008), whose shifts were 0.25 to 0.6 V in size (Sivasubramani et al., VLSI Symposium 2007).", "limits": "There is no silicon channel, gate metal or fixed charge, and the layer was put at the interface by hand. The potentials have no explicit long-range electrostatics. PET-MAD's energies favour large dipoles more than r²SCAN's do, so it probably exaggerates differences between layers. The slab's free faces can set its gap. The melt's height is fixed by an assumed volume for each oxide, which the added thickness mostly repeats.", "note": "This is one small glass. Its step scatters from glass to glass by 0.6 to 1.2 V, depending on the layer, so only the mean of many is a prediction. A state's shares are as our DFT code divides it among the atoms, and another division would give other shares.", "caution": "Some of these results are doubtful; see the notes after them.", "zero_of_the_shifts": "The blank only adds HfO₂ to HfO₂, which should shift nothing, yet its vacuum step lies 0.26 ± 0.05 V from that of the stack with no layer, for an unknown cause. So the zero of these shifts is unsure by about that much, and those from the blank were mostly more negative than the measured ones.", "threshold_shift_of_all_cells_V": {"mean": -0.905, "standard_error": 0.085, "cells": 127, "mean_from_the_stack_with_no_layer": -0.65}, "r2SCAN": {"vacuum_step_hafnia_less_silica_eV": 1.593, "slab_gap_eV": 2.701, "highest_filled_state_shares": {"Si": 0.0, "O": 0.95, "Hf": 0.05, "Dy": 0.0, "Sr": 0.0}, "lowest_empty_state_shares": {"Si": 0.29, "O": 0.68, "Hf": 0.0, "Dy": 0.0, "Sr": 0.03}, "threshold_shift_V": -3.425, "largest_force_left_eV_per_angstrom": 0.111, "dopants": {"Dy": {"effective_coordination_number": 5.29, "oxygen_bond_angstrom": 2.254, "share_of_its_oxygens_on_Si": 0.47, "share_of_its_oxygens_on_Hf": 0.47}, "Sr": {"effective_coordination_number": 4.85, "oxygen_bond_angstrom": 2.53, "share_of_its_oxygens_on_Si": 0.77, "share_of_its_oxygens_on_Hf": 0.27}}, "Si_O_Si_bridges": 42, "oxygens_on_one_Si": 12, "O_O_bonds": 0}, "structure_from_the_learned_potentials": {"cell_angstrom": [10.5, 10.5, 29.0], "elements": "Si O O O O Si O Si O O O O O O O O Si O O O O Si Si O Si Si Si Si O O O O O O O O O Si O O O Si Si O O O Si O Si Si Si Si O O Si O O O O O O O Si Si O O Si Si O Si O O Hf O O O Hf O O Hf O Hf Hf Hf O O O Hf Hf Hf O O O O O O O O O O O Hf O Hf Hf O O O Hf Hf O Hf O Hf O O O O O Hf Hf O O O O O Hf O O O O Hf Hf O Hf O O O O O O O Hf Hf O Dy Sr Dy O O O O Sr O Dy O O Sr Sr O O Dy", "tags": "111110011001101000000000011101110111111111001001100110110110101100000001212111111121211212121212122122221121111111212222212221112212211122221222111111111111111111", "positions_angstrom": [[1.776, 9.19, 11.092], [5.644, 3.299, 10.196], [9.136, 10.169, 13.009], [2.529, 7.78, 10.803], [4.092, 0.135, 10.268], [8.188, 0.898, 6.747], [1.486, 5.811, 5.098], [4.035, 0.345, 11.922], [9.92, 4.514, 13.669], [5.612, 6.841, 7.095], [10.018, 4.666, 8.358], [9.673, 1.555, 11.514], [8.015, 6.203, 14.992], [2.063, 1.444, 7.718], [8.722, 9.162, 10.411], [3.98, 1.221, 5.77], [5.26, 0.381, 6.34], [0.76, 6.857, 7.414], [5.217, 0.581, 7.941], [10.128, 4.132, 5.851], [8.543, 2.496, 7.074], [6.962, 6.324, 7.893], [1.515, 7.2, 6.008], [6.756, 0.891, 5.935], [4.861, 9.972, 9.049], [2.327, 6.162, 11.034], [9.82, 2.732, 10.433], [9.552, 1.252, 13.079], [9.312, 0.175, 5.773], [1.289, 5.884, 12.268], [8.396, 3.405, 10.052], [3.598, 5.216, 11.218], [3.102, 7.544, 6.221], [0.396, 8.796, 11.81], [5.228, 10.105, 12.733], [2.63, 10.002, 12.237], [6.252, 9.408, 9.652], [0.646, 4.414, 12.666], [1.515, 10.248, 9.869], [0.054, 1.887, 9.189], [6.776, 5.496, 9.313], [5.64, 9.468, 14.225], [1.259, 4.335, 5.812], [4.125, 8.691, 8.356], [1.659, 5.637, 9.628], [7.865, 5.227, 7.028], [2.407, 1.551, 6.088], [8.648, 7.645, 12.67], [8.4, 7.651, 14.342], [0.943, 5.465, 8.235], [9.067, 4.085, 7.107], [7.748, 9.156, 9.103], [7.096, 8.713, 14.403], [0.387, 9.993, 7.637], [9.273, 8.929, 11.934], [4.467, 8.439, 14.655], [1.448, 0.438, 5.392], [8.408, 2.017, 13.849], [3.862, 1.925, 11.968], [7.754, 7.709, 8.326], [0.385, 3.731, 11.164], [8.077, 10.421, 8.092], [6.962, 4.215, 10.391], [1.708, 2.384, 14.625], [0.643, 8.482, 5.455], [5.111, 9.277, 6.016], [0.287, 9.986, 6.014], [4.492, 8.036, 6.899], [2.027, 2.975, 5.354], [0.948, 0.635, 8.639], [1.867, 4.512, 7.315], [8.454, 8.187, 18.233], [8.34, 9.774, 22.363], [2.999, 1.455, 14.751], [4.46, 9.767, 23.849], [5.897, 2.731, 19.939], [10.003, 1.057, 19.712], [8.626, 0.866, 18.193], [0.992, 0.94, 18.155], [2.062, 6.236, 18.622], [5.835, 6.27, 19.879], [4.79, 7.945, 19.854], [0.506, 1.012, 23.46], [1.919, 9.676, 18.553], [7.225, 1.025, 22.08], [2.592, 6.607, 16.476], [0.784, 7.968, 18.198], [5.757, 1.02, 23.474], [3.952, 8.016, 16.571], [3.098, 6.258, 22.369], [3.254, 10.007, 20.082], [1.651, 9.76, 23.888], [3.346, 6.205, 20.276], [4.46, 6.262, 23.851], [0.605, 2.834, 19.733], [1.652, 6.257, 23.888], [3.628, 1.728, 17.886], [6.905, 6.274, 23.902], [1.655, 2.759, 23.887], [8.579, 6.269, 20.162], [4.51, 4.518, 21.886], [0.508, 8.011, 23.465], [4.506, 1.015, 21.888], [0.507, 4.51, 23.464], [1.927, 2.885, 18.14], [5.748, 8.134, 17.81], [4.463, 2.77, 23.843], [5.978, 4.391, 18.064], [7.317, 2.823, 18.364], [9.886, 7.976, 19.738], [0.593, 6.263, 20.06], [4.628, 1.151, 19.661], [7.261, 2.672, 16.301], [9.923, 4.552, 19.705], [9.753, 1.024, 21.876], [3.335, 2.745, 20.229], [9.757, 8.019, 21.881], [4.51, 8.01, 21.891], [9.71, 9.774, 23.834], [5.757, 4.52, 23.476], [8.343, 6.274, 22.369], [3.244, 4.52, 18.304], [7.228, 8.022, 22.083], [6.906, 2.771, 23.896], [6.903, 9.771, 23.893], [8.51, 9.793, 20.274], [4.698, 4.438, 19.718], [5.806, 9.722, 20.05], [1.979, 1.01, 22.072], [9.711, 6.268, 23.842], [8.608, 2.747, 20.151], [8.341, 2.774, 22.365], [3.096, 9.761, 22.37], [0.478, 9.743, 20.013], [7.253, 9.794, 18.706], [3.296, 7.971, 18.558], [9.755, 4.522, 21.88], [1.984, 8.009, 22.079], [7.228, 4.527, 22.085], [1.98, 4.51, 22.074], [2.729, 9.545, 16.624], [9.713, 2.77, 23.836], [5.759, 8.017, 23.478], [3.096, 2.762, 22.365], [0.739, 4.754, 18.029], [7.637, 4.033, 14.386], [3.444, 3.005, 9.634], [4.954, 2.018, 16.018], [6.086, 0.931, 18.083], [5.471, 3.574, 14.418], [0.45, 1.347, 13.996], [1.846, 3.568, 13.446], [0.244, 5.691, 15.802], [1.351, 3.052, 16.059], [4.818, 3.826, 12.446], [5.813, 0.21, 15.235], [9.743, 8.24, 15.029], [1.531, 9.572, 14.561], [8.213, 0.467, 15.715], [8.624, 4.459, 18.137], [6.927, 4.537, 12.002], [7.274, 6.242, 18.264]]}, "structure_after_r2SCAN": {"cell_angstrom": [10.5, 10.5, 29.0], "elements": "Si O O O O Si O Si O O O O O O O O Si O O O O Si Si O Si Si Si Si O O O O O O O O O Si O O O Si Si O O O Si O Si Si Si Si O O Si O O O O O O O Si Si O O Si Si O Si O O Hf O O O Hf O O Hf O Hf Hf Hf O O O Hf Hf Hf O O O O O O O O O O O Hf O Hf Hf O O O Hf Hf O Hf O Hf O O O O O Hf Hf O O O O O Hf O O O O Hf Hf O Hf O O O O O O O Hf Hf O Dy Sr Dy O O O O Sr O Dy O O Sr Sr O O Dy", "tags": "111110011001101000000000011101110111111111001001100110110110101100000001212111111121211212121212122122221121111111212222212221112212211122221222111111111111111111", "positions_angstrom": [[1.657, 9.259, 11.128], [5.451, 3.341, 9.959], [8.987, 10.294, 12.911], [2.389, 7.877, 10.735], [4.004, 0.085, 10.219], [8.188, 0.898, 6.747], [1.486, 5.811, 5.098], [3.856, 0.476, 11.823], [9.591, 4.711, 13.403], [5.612, 6.841, 7.095], [10.018, 4.666, 8.358], [9.554, 1.618, 11.366], [7.632, 6.39, 14.836], [2.063, 1.444, 7.718], [8.76, 9.221, 10.328], [3.98, 1.221, 5.77], [5.26, 0.381, 6.34], [0.76, 6.857, 7.414], [5.217, 0.581, 7.941], [10.128, 4.132, 5.851], [8.543, 2.496, 7.074], [6.962, 6.324, 7.893], [1.515, 7.2, 6.008], [6.756, 0.891, 5.935], [4.861, 9.972, 9.049], [2.224, 6.28, 11.016], [9.668, 2.767, 10.264], [9.343, 1.399, 12.938], [9.312, 0.175, 5.773], [1.024, 6.031, 12.074], [8.212, 3.349, 9.833], [3.519, 5.423, 11.299], [3.102, 7.544, 6.221], [0.285, 8.861, 11.871], [5.12, 10.405, 12.642], [2.512, 10.086, 12.236], [6.25, 9.411, 9.652], [0.34, 4.574, 12.448], [1.417, 10.298, 9.903], [0.021, 1.918, 9.084], [6.708, 5.519, 9.278], [5.414, 9.72, 14.135], [1.259, 4.335, 5.812], [4.125, 8.691, 8.356], [1.748, 5.626, 9.571], [7.865, 5.227, 7.028], [2.407, 1.551, 6.088], [8.368, 7.778, 12.535], [8.069, 7.812, 14.201], [0.943, 5.465, 8.235], [9.067, 4.085, 7.107], [7.735, 9.161, 9.084], [6.865, 8.956, 14.268], [0.387, 9.993, 7.637], [9.148, 9.019, 11.895], [4.214, 8.694, 14.447], [1.448, 0.438, 5.392], [8.16, 2.181, 13.615], [3.569, 2.04, 11.704], [7.754, 7.709, 8.326], [0.119, 3.888, 10.946], [8.077, 10.421, 8.092], [6.797, 4.167, 10.259], [1.44, 2.618, 14.433], [0.643, 8.482, 5.455], [5.111, 9.277, 6.016], [0.287, 9.986, 6.014], [4.492, 8.036, 6.899], [2.027, 2.975, 5.354], [0.948, 0.635, 8.639], [1.867, 4.512, 7.315], [7.9, 8.634, 17.834], [7.703, 10.208, 22.016], [2.814, 1.826, 14.518], [3.822, 10.202, 23.502], [5.315, 3.16, 19.66], [9.459, 1.476, 19.418], [8.081, 1.261, 17.942], [0.432, 1.369, 17.838], [1.497, 6.679, 18.31], [5.274, 6.658, 19.502], [4.233, 8.334, 19.548], [-0.132, 1.447, 23.112], [1.371, 10.116, 18.235], [6.588, 1.46, 21.732], [2.052, 7.077, 16.103], [0.238, 8.418, 17.859], [5.12, 1.454, 23.126], [3.469, 8.422, 16.31], [2.46, 6.693, 22.021], [2.66, 10.443, 19.765], [1.013, 10.195, 23.54], [2.773, 6.635, 19.935], [3.822, 6.696, 23.503], [0.031, 3.251, 19.456], [1.014, 6.692, 23.54], [3.1, 2.078, 17.599], [6.267, 6.708, 23.554], [1.017, 3.193, 23.539], [7.995, 6.71, 19.779], [3.872, 4.952, 21.538], [-0.13, 8.445, 23.117], [3.868, 1.45, 21.54], [-0.131, 4.945, 23.116], [1.448, 3.291, 17.942], [5.221, 8.547, 17.527], [3.825, 3.204, 23.495], [5.45, 4.731, 17.706], [6.808, 3.226, 18.115], [9.297, 8.418, 19.385], [0.019, 6.709, 19.717], [4.072, 1.558, 19.372], [6.955, 2.941, 16.053], [9.368, 4.984, 19.388], [9.115, 1.459, 21.529], [2.715, 3.177, 19.848], [9.12, 8.453, 21.533], [3.872, 8.444, 21.544], [9.072, 10.208, 23.487], [5.119, 4.955, 23.128], [7.705, 6.708, 22.021], [2.727, 4.981, 17.953], [6.59, 8.456, 21.736], [6.268, 3.206, 23.548], [6.265, 10.206, 23.545], [7.917, 10.158, 19.934], [4.151, 4.864, 19.378], [5.209, 10.136, 19.725], [1.341, 1.445, 21.724], [9.074, 6.703, 23.494], [8.032, 3.186, 19.827], [7.703, 3.209, 22.017], [2.458, 10.196, 22.023], [-0.087, 10.166, 19.684], [6.66, 10.188, 18.386], [2.744, 8.397, 18.247], [9.117, 4.956, 21.532], [1.346, 8.443, 21.731], [6.59, 4.962, 21.737], [1.342, 4.944, 21.726], [2.291, 9.979, 16.315], [9.076, 3.204, 23.489], [5.121, 8.452, 23.13], [2.458, 3.196, 22.018], [0.231, 5.131, 17.74], [7.352, 4.194, 14.261], [3.214, 3.216, 9.533], [4.582, 2.29, 15.864], [5.553, 1.381, 17.82], [5.19, 3.824, 14.278], [0.215, 1.51, 13.869], [1.527, 3.715, 13.178], [-0.117, 5.913, 15.501], [0.991, 3.371, 15.783], [4.614, 3.866, 12.33], [5.557, 0.435, 15.173], [9.462, 8.308, 14.844], [0.984, 9.605, 14.41], [7.956, 0.774, 15.587], [8.099, 4.866, 17.806], [6.748, 4.451, 11.856], [6.743, 6.634, 17.894]]}, "notes_on_the_results": {"known_limit": "Where our DFT code holds a lanthanide's 4f shell in the core, it uses pslibrary's PAW files with an added f projector. That projector was set by agreement with VASP, so a repeat in VASP isn't wholly independent. "}, "run_times": ["melt and quench of 2 cells with the learned potential PET-MAD, 64 runs (162 atoms): 2,756 to 5,917 s each on 4 vCPUs (AMD EPYC, Intel Xeon).", "r²SCAN relaxation in our DFT code, 128 runs (162 atoms): 117 to 657 s each on 16 vCPUs (AMD EPYC, Intel Xeon).", "HSE06 single point in our DFT code, 3 runs (162 atoms): 577 to 1,061 s each on 16 vCPUs (AMD EPYC, Intel Xeon)."]}